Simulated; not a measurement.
{"formula": "Ti3VFe4", "space_group": "P4/mmm", "property": "magnetic moments under pressure", "method": {"name": "r²SCAN, from cells of slightly less and more volume with the shape and atoms relaxed, at 0 K", "program": "dft", "known_error": "In our tests of r²SCAN on three strongly magnetic metals, the net moment's fall with pressure was within 12% of the measured one in two of them, but three times too small in YFe₂, and in 29 crystals whose d ln m/d ln V was 1 or more, another meta-GGA found no magnetic order in half, and typically differed by a factor of two in the rest."}, "notes": ["The remaining notes are on the crystal's structure and ground state.", "r²SCAN puts the magnetic metals Cr, Fe and Co too low in energy beside many of their compounds, so one that has been made can seem unstable, most of all where that element is among its competing phases.", "r²SCAN can give a metal moments that are too large, or that the real one lacks, and can choose the wrong order."], "structure": {"cell": {"a": 2.982, "c": 11.98}, "sites": [["Ti", "1a", 0, 0, 0], ["Ti", "2g", 0, 0, 0.2499], ["V", "1b", 0, 0, 0.5], ["Fe", "2h", 0.5, 0.5, 0.1266], ["Fe", "2h", 0.5, 0.5, 0.3816]], "relaxed_in": "r²SCAN", "starting_structure": "a calculated one from the Alexandria database"}, "values": {"log_moment_slope_with_log_volume": 3.08, "hydrostatic_bulk_modulus_GPa": 106}, "ground_state": {"method": "r²SCAN", "program": "dft", "energy_above_hull_meV_per_atom": 20, "magnetic_order": "ferrimagnetic"}, "notes_on_the_results": {"notes": ["With 2% less and more volume (steps of 0.02 in ln V), and the shape and atoms relaxed, in the same magnetic order, the pressure changes by +2.04 and −2.22 GPa, which is a bulk modulus of 106 GPa. Each 1% of volume changes a by 0.32% and c by 0.36%.", "The integral of the spin density's size, which is 1.77 μB per atom, changes by −7.03% when squeezed and by +5.30% when stretched, so d ln m/d ln V is 3.08. The net moment changes by −0.230 and +0.120 μB per formula unit."]}, "run_times": {"this_property": ["r²SCAN relaxation in a fixed cell, 5 runs (8 atoms, 864 k-points, spin-polarised): from 16 s (1 step) to 32 s (3 steps) on 16 vCPUs, summing to 1.9 min."]}}